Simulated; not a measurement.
{"formula": "Ta2AlC", "space_group": "P6_3/mmc", "property": "the optical frequencies, with the atoms that move in each", "method": {"name": "lattice dynamics at Γ, starting from the crystal as relaxed in optB88-vdW", "program": "VASP 6.6.1", "run_in": "optB88-vdW", "as_run": ["VASP calculated the vibrations at Γ from displacements in optB88-vdW, for the relaxed crystal."], "in_general": "The harmonic frequencies at the zone centre of the primitive cell are calculated in the ground state's own method and magnetic order, for a metal or an insulator. They leave out the longitudinal shift, anharmonicity and the rest of the zone, so they can't show that a crystal is stable. Against 15 or more crystals' measurements, r²SCAN's and HSE06's highest frequency was typically 2 or 3% off, more if soft. Our DFT code gives the force constants, or VASP the forces on displaced atoms, from which our own scripts take them. The scripts impose the crystal's symmetry and the acoustic sum rule, and find the modes."}, "notes": ["VASP calculated the vibrations at Γ from displacements in optB88-vdW, for the relaxed crystal."], "structure": {"cell": {"a": 3.097, "c": 13.906}, "sites": [["Ta", "4f", "1/3", "2/3", 0.5905], ["Al", "2c", "1/3", "2/3", 0.25], ["C", "2a", 0, 0, 0]], "relaxed_in": "optB88-vdW", "starting_structure": "a calculated one from the Materials Project"}, "values": {"lowest_optical_vibration_at_Γ_in_cm⁻¹": 62, "highest_vibration_at_Γ_without_the_longitudinal_shift_in_cm⁻¹": 652}, "notes_on_the_results": {"notes": ["Optical vibrations at Γ in cm⁻¹, each with the element that has the largest share of its kinetic energy: 62 (×2, 97% Ta), 94 (97% Ta), 113 (×2, 89% Ta), 127 (×2, 100% Ta), 164 (94% Ta), 182 (×2, 93% Al), 182 (×2, 89% Al), 190 (100% Ta), 331 (94% Al), 346 (93% Al), 625 (97% C), 626 (97% C), 652 (×2, 97% C), 652 (×2, 97% C).", "Each element's frequency in cm⁻¹, if one of its atoms moved in every primitive cell, all in step, with the other atoms held, as a root mean square over sites and directions: Ta 139, Al 238 and C 634. That leaves out the forces between an atom and its own copies, the nearest 3.1 Å away, so an atom that moved alone could be far faster. The root mean square of all the frequencies at Γ, with the three acoustic ones as zero, is 353 cm⁻¹."]}, "run_times": {"this_calculation": ["VASP, optB88-vdW forces in one displaced cell for Γ phonons, 5 runs (8 atoms, 1,024 k-points): 2.0 to 4.5 min each on 16 vCPUs, summing to 17 min."]}}